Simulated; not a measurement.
{"formula": "Ti2O3", "space_group": "R-3c", "property": "sound speeds, the Debye temperature, and rough estimates of the thermal conductivity", "method": {"name": "Christoffel's equation for sound, starting from the crystal as relaxed in AM05", "program": "VASP 6.6.1", "run_in": "AM05", "by_quantity": ["Debye temperature, longitudinal speed of sound, transverse speed of sound: AM05, from the elastic constants"], "in_general": "The elastic constants, from strained cells in the ground state's own method, give the speeds and the Debye temperature. Cahill's model gives the conductivity of a glass, and Slack's formula a rough one for the crystal, with no scattering calculated and the anharmonicity guessed from Poisson's ratio. In our test on 51 measured crystals, with r²SCAN's elastic constants, Slack's was typically off by a factor of 2.6, either way. The ground state's own program gives the stresses. Our own scripts fit the elastic constants to them, and apply the published formulas."}, "structure": {"cell": {"a": 5.04, "c": 13.882}, "sites": [["Ti", "12c", 0, 0, 0.1548], ["O", "18e", 0.3119, 0, 0.25]], "relaxed_in": "AM05", "starting_structure": "a measured one from the Crystallography Open Database"}, "values": {"longitudinal_sound_speed_of_a_polycrystal_in_km/s": 8.62, "shear_sound_speed_of_a_polycrystal_in_km/s": 4.39, "Debye_mean_of_the_sound_speeds_in_km/s": 4.91, "highest_sound_speed_in_any_direction_in_km/s": 8.8, "lowest_sound_speed_in_any_direction_in_km/s": 4.21, "acoustic_impedance_of_a_polycrystal_in_MRayl": 40.4, "Debye_temperature_from_the_elastic_constants_in_K": 675, "least_lattice_thermal_conductivity_at_300_K_by_Cahill's_model_in_W/(m_K)": 1.48, "lattice_thermal_conductivity_at_300_K_by_Slack's_formula_in_W/(m_K)": null}, "notes_on_the_results": {"notes": ["Sound, from the elastic constants by VASP's AM05: in a polycrystal 8.62 km/s lengthwise and 4.39 in shear, from a bulk modulus of 228 GPa, a shear modulus of 90.3 GPa and a density of 4.69 g/cm³. Its acoustic impedance is 40.4 MRayl.", "The three waves' speeds in km/s are 8.63, 4.64 and 4.21 along a; 8.39, 4.54 and 4.54 along c. Over all directions they range from 4.21 to 8.80.", "Debye temperature: 675 K, from a mean speed of 4.91 km/s, which is over the single crystal's directions and weights the slowest waves most.", "Cahill's model gives 1.48 W/(m K) at 300 K for the conductivity that its lattice would have as a glass, which is roughly the least that it could have.", "In AM05 it is a metal, whose electrons carry and scatter heat, so Slack's estimate is left out."]}, "run_times": {"this_calculation": ["The learned potential PET-OMat, finite-difference Hessian to precondition DFT's relaxation, 4 runs (10 atoms): 8 to 9 s each on 4 vCPUs (AMD EPYC), summing to 34 s.", "VASP, AM05 relaxation in a fixed cell for the elastic constants, 4 runs (10 atoms, 12×12×12 k-mesh): from 17 min to 30 min (both of those: 4 steps) on 16 vCPUs, summing to 92 min.", "Together these used 24 vCPU-hours."]}}